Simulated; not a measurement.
{"formula": "Ag3Zr2F14", "space_group": "P-1", "property": "Bader charges", "method": {"name": "r²SCAN, with Bader's analysis of the density", "program": "our DFT code", "known_error": "In our tests on over 100 crystals, our DFT code's and VASP's mean charges of an element differed by 0.01 e in the median, and by about 0.3 e at most, in perchlorates, where our DFT code's match a calculation with all the electrons."}, "notes": ["Sites are numbered by element in the order of the structure's list, and are given only where an element's atoms differ by 0.05 e or more.", "A Bader charge is not an oxidation state: in a salt it's usually smaller, and in an alloy it also counts how the atoms share the space.", "Our own script averages the atoms' charges, and gives any maximum of the density on a bond between two like atoms of a non-metal or metalloid to those atoms.", "The remaining notes are on the crystal's structure and ground state.", "r²SCAN can choose the wrong magnetic order, or give one to a crystal that really has none."], "caution": "The crystal's structure or ground state is in some doubt; see the notes after the results.", "values": {"mean_charges_e": {"Ag": 1.34, "Zr": 2.89, "F": -0.7}, "charges_of_unlike_sites_e": {"F1": -0.58, "F2": -0.76, "F3": -0.72, "F4": -0.69, "F5": -0.7, "F6": -0.7, "F7": -0.71, "F8": -0.69}, "mean_basin_volumes_Å3": {"Ag": 15.3, "Zr": 9.6, "F": 15.2}}, "structure": {"cell": {"a": 5.647, "b": 5.703, "c": 9.253, "alpha": 87.9, "beta": 88.64, "gamma": 71.9}, "sites": [["Ag", "1a", 0, 0, 0], ["Ag", "2i", 0.1832, 0.1923, 0.6073], ["Zr", "2i", 0.4051, 0.4061, 0.214], ["F", "1b", 0, 0, 0.5], ["F", "1e", 0.5, 0.5, 0], ["F", "2i", 0.1556, 0.2868, 0.126], ["F", "2i", 0.1576, 0.5098, 0.3904], ["F", "2i", 0.1699, 0.7652, 0.1729], ["F", "2i", 0.3086, 0.8982, 0.8573], ["F", "2i", 0.3588, 0.419, 0.7113], ["F", "2i", 0.4957, 0.8614, 0.618]], "relaxed_in": "r²SCAN", "starting_structure": "a calculated one from the Materials Project"}, "ground_state": {"method": "r²SCAN", "program": "our DFT code", "energy_above_hull_meV_per_atom": 25, "magnetic_order": "antiferromagnetic"}, "notes_on_the_results": {"notes": ["The remaining notes are on the crystal's structure and ground state.", "The crystal's relaxation began in space group C2/m with 19 atoms in the primitive cell, and didn't keep that symmetry.", "Without a U, the gap in r²SCAN of a compound with moments on an open d shell can be several times too narrow."]}, "run_times": {"this_property": ["Our DFT code, r²SCAN single point with Bader charges (38 atoms, 96 k-points, spin-polarised): 2.5 min on 16 vCPUs (AMD EPYC)."]}}